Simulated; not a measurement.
{"subject": "Segregation of Re to the coincidence interface of Mo(110) with β-Si3N4(0001)", "series": ["Guests at the coincidence interface of Mo(110) with β-Si3N4(0001), in which the guest changes", "Re at the interfaces of Mo (bcc), in which the other material or the faces that meet changes"], "method": "Plane-wave PAW r²SCAN, at a cutoff of 510 eV, with no spin–orbit coupling, zero-point energy or entropy. The periodic cell has 202 sites and one guest for every 1.05 nm² of the interface, 7.7 Å from its images. Its size is fixed, and its second interface, whose atoms are held, is 13.0 Å away across the Mo. The learned potential PET-MAD proposed forms at the interface from 45 starts. r²SCAN relaxed 8 of those forms, mostly the likeliest to be lowest. The perfect crystal, in a cell of 128 sites, was searched likewise. The starts had the guest both on sites and in holes, and an atom that it replaces goes to the perfect crystal. A guest beside a vacancy wasn't tried, and a large one may lie lower there. Nor was it tried on the sites of the Si3N4 or inside that, where it may lie lower. Relaxations ran to 0.015 eV/Å, looser than the program's default, on 3 k-points with a Gaussian smearing of 0.25 eV. Each energy is a single point on 24 k-points, at a smearing of 0.15 eV, with a search for lower electronic states, extrapolated to no smearing. In those the program solves a few k-points and interpolates to the rest, which isn't its default, and the search's trials take a coarser mesh. The other cells' meshes are about as dense. The other methods are such single points on r²SCAN's lowest structures, scaled to their own volume of Mo: PBEsol (480 eV, lengths × 0.9932) and RPBE (480 eV, lengths × 1.008). Neighbours are an element's atoms up to 1.25 times as far as its nearest. A segregation energy is a form's energy less that of the guest's lowest form in the perfect crystal, so a negative one means that the interface binds it. Whether the guest would dissolve or precipitate isn't tested.", "known_errors": "In our tests on 6 cases at interfaces, twice the area moved the lowest segregation energy by 0.04 eV on average (8% of the mean size, and at most 0.11 eV), and the change in the work of separation by 0.07 eV on average (8% of the mean size, and at most 0.18 eV). Harder searches on other potentials found a form over 0.05 eV lower, in the bulk or at the interface, in none of 20 random cases, and on the faces in 4 of 20. None of those tests had a compound wire or SiO2. ", "lab_check": "Too few measurements could be compared to pass or fail our segregation energies at interfaces. Against the only one, a loosely measured enthalpy at Al's interface with Al₂O₃, r²SCAN bound the guest too weakly, by 57% of the measured size.", "clean_interface": {"method": "r²SCAN", "surface_cells_of_wire_and_partner": [15, 2], "angle_between_their_shortest_lattice_vectors_deg": 19.5, "wire_strain_percent": 0, "partner_principal_strains_percent": [3.6, 1.5], "wire_thickness_A": 13.0, "partner_thickness_A": 12.1, "wire_atoms_in_a_full_layer": 15, "wire_atoms_added_at_the_interface": 0, "wires_outer_layers": [{"atoms": 15, "spacing_from_the_partners_first_layer_A": 1.93}], "pairs_across_the_interface": {"Mo-N": {"shortest_A": 2.11, "within_2.7_A": {"pairs_per_nm2": 15.2, "mean_A": 2.3}}, "Mo-Si": {"shortest_A": 2.39, "within_3.18_A": {"pairs_per_nm2": 18.0, "mean_A": 2.68}}}, "work_of_separation_J_m2": 3.3, "parted_face": "The faces keep the interface's own arrangement or number of atoms, so they aren't both perfect.", "work_of_adhesion_against_a_perfect_face_J_m2": 3.16, "work_of_parting_one_layer_within_the_wire_J_m2": 5.85, "found_by": "learned potentials' searches over translations and the number of the wire's atoms, with the lowest forms relaxed in r²SCAN. The orientation and termination were chosen, and the interface was kept sharp."}, "in_the_perfect_crystal": [{"form": "in place of Mo", "r²SCAN": {"site_without_the_guest": {"neighbours": "14 Mo at a mean 2.91 Å", "Voronoi_volume_A3": 15.6}, "guest_to_neighbours_A": {"Mo": [2.72, 2.72, 2.72, 2.73, 2.73, 2.73, 2.73, 2.73, 3.14, 3.14, 3.14, 3.14, 3.14, 3.14]}, "guest_Voronoi_volume_A3": 15.6, "largest_move_of_the_host_A": 0.01, "guest_Bader_charge_e": -0.83, "guest_Hirshfeld_moment_muB": 0.0}, "PBEsol": {"guest_Hirshfeld_moment_muB": 0.0}, "RPBE": {"guest_Hirshfeld_moment_muB": 0.0}}], "at_the_interface": [{"form": "in place of Mo, 1.2 Å from the plane", "such_places_per_nm2": 0.95, "r²SCAN": {"site_without_the_guest": {"neighbours": "1 Si at a mean 2.48 Å, 9 Mo at a mean 2.79 Å and 5 N at a mean 3.40 Å", "Voronoi_volume_A3": 15.3}, "guest_to_neighbours_A": {"Si": [2.43], "Mo": [2.52, 2.63, 2.64, 2.69, 2.71, 2.77, 2.98, 3.01, 3.09, 3.14], "N": [3.2, 3.3, 3.43, 3.48, 3.64]}, "guest_Voronoi_volume_A3": 15.1, "largest_move_of_the_host_A": 0.06, "guest_Bader_charge_e": -0.83, "guest_Hirshfeld_moment_muB": 0.0, "segregation_energy_eV": -0.45}, "PBEsol": {"guest_Hirshfeld_moment_muB": 0.0}, "RPBE": {"guest_Hirshfeld_moment_muB": 0.0}}, {"form": "in place of Mo, 1.1 Å from the plane", "such_places_per_nm2": 0.95, "r²SCAN": {"site_without_the_guest": {"neighbours": "1 Si at a mean 2.39 Å, 1 N at a mean 2.48 Å and 10 Mo at a mean 2.86 Å", "Voronoi_volume_A3": 15.3}, "guest_to_neighbours_A": {"Si": [2.4], "Mo": [2.53, 2.64, 2.65, 2.69, 2.72, 2.79, 2.96, 3.01, 3.03, 3.15], "N": [2.88]}, "guest_Voronoi_volume_A3": 15.2, "largest_move_of_the_host_A": 0.23, "guest_Bader_charge_e": -0.75, "guest_Hirshfeld_moment_muB": 0.0, "segregation_energy_eV": -0.18}}, {"form": "in place of Mo, 3.2 Å from the plane", "such_places_per_nm2": 0.95, "r²SCAN": {"site_without_the_guest": {"neighbours": "14 Mo at a mean 2.89 Å", "Voronoi_volume_A3": 15.5}, "guest_to_neighbours_A": {"Mo": [2.68, 2.68, 2.69, 2.69, 2.71, 2.75, 2.8, 2.83, 2.99, 3.08, 3.1, 3.11, 3.12, 3.13]}, "guest_Voronoi_volume_A3": 15.4, "largest_move_of_the_host_A": 0.02, "guest_Bader_charge_e": -0.8, "guest_Hirshfeld_moment_muB": 0.0, "segregation_energy_eV": -0.13}}, {"form": "in place of Mo, 1.0 Å from the plane", "such_places_per_nm2": 0.95, "r²SCAN": {"site_without_the_guest": {"neighbours": "1 N at a mean 2.23 Å, 1 Si at a mean 2.42 Å and 10 Mo at a mean 2.88 Å", "Voronoi_volume_A3": 15.1}, "guest_to_neighbours_A": {"N": [2.2], "Si": [2.37], "Mo": [2.63, 2.67, 2.67, 2.71, 2.78, 2.82, 3.09, 3.1, 3.12, 3.12]}, "guest_Voronoi_volume_A3": 14.9, "largest_move_of_the_host_A": 0.05, "guest_Bader_charge_e": -0.5, "guest_Hirshfeld_moment_muB": 0.0, "segregation_energy_eV": -0.12}}, {"form": "in place of Mo, 3.2 Å from the plane", "such_places_per_nm2": 0.95, "r²SCAN": {"site_without_the_guest": {"neighbours": "14 Mo at a mean 2.90 Å", "Voronoi_volume_A3": 15.6}, "guest_to_neighbours_A": {"Mo": [2.69, 2.71, 2.72, 2.73, 2.73, 2.75, 2.76, 2.82, 2.99, 3.1, 3.11, 3.13, 3.13, 3.16]}, "guest_Voronoi_volume_A3": 15.6, "largest_move_of_the_host_A": 0.03, "guest_Bader_charge_e": -0.8, "guest_Hirshfeld_moment_muB": 0.0, "segregation_energy_eV": -0.09}}, {"form": "in place of Mo, 3.1 Å from the plane", "such_places_per_nm2": 0.95, "r²SCAN": {"site_without_the_guest": {"neighbours": "14 Mo at a mean 2.90 Å", "Voronoi_volume_A3": 15.6}, "guest_to_neighbours_A": {"Mo": [2.68, 2.7, 2.72, 2.75, 2.76, 2.76, 2.76, 2.79, 2.95, 3.1, 3.11, 3.12, 3.16, 3.17]}, "guest_Voronoi_volume_A3": 15.6, "largest_move_of_the_host_A": 0.02, "guest_Bader_charge_e": -0.76, "guest_Hirshfeld_moment_muB": 0.0, "segregation_energy_eV": -0.09}}, {"form": "in place of Mo, 0.9 Å from the plane (the roomiest site)", "such_places_per_nm2": 0.95, "r²SCAN": {"site_without_the_guest": {"neighbours": "9 Mo at a mean 2.86 Å, 1 N at a mean 2.64 Å and 4 Si at a mean 3.57 Å", "Voronoi_volume_A3": 16.9}, "guest_to_neighbours_A": {"Mo": [2.57, 2.58, 2.61, 2.67, 2.77, 2.77, 3.05, 3.08, 3.12], "N": [3.0, 3.55, 3.64], "Si": [3.28, 3.87, 3.92, 4.02]}, "guest_Voronoi_volume_A3": 17.1, "largest_move_of_the_host_A": 0.18, "guest_Bader_charge_e": -0.52, "guest_Hirshfeld_moment_muB": 0.0, "segregation_energy_eV": 0.33}}, {"form": "in place of Mo, 0.8 Å from the plane (the tightest site)", "such_places_per_nm2": 0.95, "r²SCAN": {"site_without_the_guest": {"neighbours": "2 N at a mean 2.15 Å, 2 Si at a mean 2.77 Å and 9 Mo at a mean 2.90 Å", "Voronoi_volume_A3": 13.9}, "guest_to_neighbours_A": {"N": [2.14, 2.15], "Si": [2.54, 3.04], "Mo": [2.65, 2.74, 2.75, 2.79, 2.84, 2.87, 2.9, 3.18, 3.23]}, "guest_Voronoi_volume_A3": 13.7, "largest_move_of_the_host_A": 0.07, "guest_Bader_charge_e": 0.03, "guest_Hirshfeld_moment_muB": 0.0, "segregation_energy_eV": 0.49}}], "lowest_form": {"segregation_energy_eV": {"r²SCAN": -0.45, "PBEsol": -0.43, "RPBE": -0.42}, "agreement": "The methods agree on the sign. In r²SCAN, PBEsol and RPBE the interface binds the guest. They span 0.03 eV, or 7% of the largest."}, "cohesion": {"method": "The cell is parted between its two materials by 13 Å of vacuum, with a dipole correction, and relaxed. The change in the work of separation is the guest's energy on the faces less that in its lowest form at the interface (Rice and Wang's measure), so a positive one strengthens it and a negative one embrittles it. This is ideal brittle parting, with no plasticity, and it matters only as far as the guest gathers there. r²SCAN relaxed 4 of the potential's forms on the faces. The two materials stay joined at the cell's second interface.", "lab_check": "This sort missed its lab check, of the sign of a guest's effect on adhesion. With the guest in the lowest form that counted on either face, r²SCAN (in some cases r²SCAN+rVV10) had the right sign in 12 of 13 cases where it lowers a measured adhesion, and in 6 of 11 where it raises one (3 of 11 before we found values on oxides' faces unsound, and stopped counting them). With the guest kept on the wire's face those were 9 of 13 and 9 of 11. Most of the measurements are loose, and a bare face can be far more reactive than a real one.", "doubts": ["Some of these results are doubtful; see the notes after them."], "with_the_guest_on_the_face_of_the_wire": {"form": "in place of Mo, in the outermost plane of the face of Mo", "r²SCAN": {"site_without_the_guest": {"neighbours": "10 Mo at a mean 2.87 Å"}, "guest_to_neighbours_A": {"Mo": [2.59, 2.59, 2.71, 2.71, 2.71, 2.72, 3.03, 3.03, 3.13, 3.14]}, "largest_move_of_the_host_A": 0.03, "guest_Bader_charge_e": -0.74, "guest_Hirshfeld_moment_muB": 0.0, "change_in_work_function_eV": 0.01, "segregation_energy_eV": -0.01}, "PBEsol": {"guest_Hirshfeld_moment_muB": 0.0}, "RPBE": {"guest_Hirshfeld_moment_muB": 0.0}, "change_in_work_of_separation_eV_per_guest": {"r²SCAN": 0.43, "PBEsol": 0.42, "RPBE": 0.38}}, "with_the_guest_on_the_face_of_the_other_material": {"form": "added, 0.3 Å beneath the outermost plane of the face of Si3N4, though open to the vacuum", "r²SCAN": {"guest_to_neighbours_A": {"N": [1.79], "Si": [2.39, 2.54, 2.96, 2.99]}, "largest_move_of_the_host_A": 1.22, "guest_Bader_charge_e": 0.82, "guest_Hirshfeld_moment_muB": 0.78, "change_in_work_function_eV": -0.21}, "PBEsol": {"guest_Hirshfeld_moment_muB": 0.67}, "RPBE": {"guest_Hirshfeld_moment_muB": 0.76}}, "notes_on_the_results": {"doubts": ["So its faces are metastable, and the value of a guest that disturbs them is unsure by up to about 0.9 eV.", "The bare Si3N4 is rough and soft. "]}}, "structure": {"about": "The lowest form at the interface, relaxed in r²SCAN, in Å, from the guest outwards. The interface is normal to z.", "cell": [[0.0, 7.718, 0.0], [-13.643, 0.0, 0.0], [-1.589, -1.195, 25.086]], "atoms": "Re 0.00 0.00 0.00; Si 0.60 0.99 2.13; Mo 0.97 1.24 -1.97; Mo -0.89 -1.41 -2.03; Mo -2.64 -0.05 0.17; Mo 0.93 -2.49 0.40; Mo 2.68 -0.19 0.38; Mo -0.94 2.59 0.30; Mo -1.79 1.23 -2.04; Mo 1.83 -1.37 -1.97; Mo -1.74 -2.53 0.30; Mo 1.85 2.52 0.33; N -2.09 -1.16 2.13; N 2.35 1.15 2.02; N 0.06 2.67 2.15; N 2.38 -1.80 1.79; N 0.10 0.27 3.63; Si -0.98 -1.10 3.49; N 0.12 -2.48 3.36; Mo 0.04 -0.06 -4.22; Mo 0.01 3.78 -1.91; Mo -3.58 2.38 0.21; Mo 3.66 1.23 -1.95; Mo -3.59 -1.34 -2.01; Si -3.82 -0.89 2.24; Si 1.88 -2.23 3.46; Mo 3.68 -2.65 0.21; Si 4.05 0.87 2.26; Mo -0.86 2.51 -4.20; Mo -2.69 -0.06 -4.22; Mo 2.76 -0.06 -4.20; Mo -2.69 3.78 -1.99; Mo 0.95 -2.64 -4.20; Si -0.52 3.60 3.50; Mo 2.74 3.80 -1.92; Mo -4.51 1.21 -2.00; Mo 4.55 -1.31 -1.97; Mo -4.46 -2.61 0.06; Si 0.68 1.18 5.00; Mo 1.86 2.53 -4.19; Mo -1.79 -2.64 -4.20; Si 3.37 3.62 2.12; Mo 4.78 2.49 0.16; N -1.91 -1.06 5.01; Mo -5.46 -0.13 0.25; Mo 5.49 -0.12 0.25; N -4.43 2.50 2.17; Si -3.30 -3.87 2.23; N -4.20 0.00 3.68; N -4.45 -2.52 2.32; N 2.40 -1.40 4.94; N 2.45 1.40 4.94; N -0.05 2.79 4.99; N -2.29 -3.94 3.64; N 4.58 -0.02 3.63; N 4.69 2.52 2.45; N 2.69 -3.76 3.65; Si 3.50 -0.03 4.99; Mo -3.61 2.50 -4.22; Mo 3.66 -2.63 -4.20; Si -4.89 1.59 3.56; Si -3.66 -0.88 5.08; N 0.18 0.36 6.46; Si -0.89 -1.05 6.43; Mo 0.95 1.22 -6.43; Mo -0.87 -1.35 -6.45; Si 3.17 3.00 5.03; Mo 4.57 2.50 -4.19; Mo -4.51 -2.64 -4.23; Mo -6.24 2.57 0.26; Mo -1.78 1.21 -6.43; Mo -6.34 -1.34 -2.02; Mo 6.42 1.19 -1.96; Mo 1.85 -1.35 -6.43; N 0.16 -2.47 6.39; Mo 6.35 -2.62 0.13; Mo -5.43 -0.08 -4.23; Mo -5.43 3.76 -1.99; Mo 5.48 -0.07 -4.21; Mo 5.49 3.78 -2.01; Si 1.92 -2.27 6.40; N -4.39 2.42 5.03; N -4.37 -2.49 5.06; Si -6.18 -2.79 2.23; N -6.83 -1.07 2.00; Si -3.31 -3.91 5.06; Si 6.32 -0.26 3.51; Mo 0.03 3.79 -6.43; Si 5.92 2.73 3.67; Mo 3.67 1.23 -6.44; Mo -3.62 -1.36 -6.46; N -6.64 1.37 3.50; N 4.93 2.82 5.11; Si -0.56 -4.08 6.43; N -4.14 -0.01 6.51; N 4.48 -0.07 6.43; Mo -2.70 3.79 -6.42; N -2.32 -3.92 6.50; Mo 2.76 3.79 -6.43; Mo -4.52 1.19 -6.45; N 2.67 -3.86 6.48; Mo -6.34 2.49 -4.22; Mo 4.57 -1.36 -6.45; Si 0.69 1.19 7.90; Mo 6.39 -2.65 -4.22; N -1.87 -1.02 7.89; Si -4.90 1.59 6.47; N 2.44 -1.45 7.86; N -0.07 2.78 7.88; N 2.46 1.39 7.89; Si -6.13 -2.68 5.08; N -6.73 -3.54 3.68; N -6.86 -1.08 4.99; Si 3.50 -0.03 7.88; Mo 0.03 -0.03 -8.67; Si -3.63 -0.85 7.95; Si 6.26 -0.21 6.42; Mo -0.86 2.49 -8.62; Si 3.16 3.00 7.93; Mo 0.92 -2.64 -8.66; Mo 2.76 -0.03 -8.68; Mo -2.68 -0.07 -8.74; Mo -6.34 -1.37 -6.44; Mo 6.39 1.19 -6.45; Mo -1.77 -2.58 -8.62; Mo 1.85 2.54 -8.67; Mo -5.44 3.78 -6.44; Si 5.93 2.82 6.52; Mo 5.48 3.78 -6.45; N 0.21 0.34 9.35; N -4.37 2.43 7.91; N -6.67 1.40 6.45; N -4.35 -2.45 7.98; Si -0.88 -1.05 9.32; Si -3.31 -3.88 7.95; Mo -3.58 2.45 -8.60; N 0.17 -2.47 9.33; Si 1.93 -2.29 9.31; Mo 3.66 -2.65 -8.67; N 4.94 2.87 7.95; N -6.64 -3.49 6.53; Mo -4.52 -2.64 -8.66; Mo 4.56 2.50 -8.74; Si -0.55 -4.09 9.32; Mo 5.47 -0.08 -8.64; N -4.13 0.01 9.39; Mo -5.42 -0.12 -8.76; N 4.50 -0.03 9.30; Si -6.11 -2.63 7.95; N -2.31 -3.88 9.39; N -6.88 -1.04 7.87; N 2.65 -3.89 9.39; Si -4.88 1.61 9.36; Si 0.72 1.14 10.84; N -1.91 -1.02 10.75; Mo 1.77 -1.30 -10.74; Mo 0.93 1.43 -10.87; N -0.03 2.72 10.72; Mo -0.95 -1.39 -10.97; N 2.51 -1.45 10.72; Mo 6.39 -2.68 -8.70; Mo -1.70 1.17 -10.98; N 2.47 1.37 10.87; Si 3.54 -0.02 10.77; Si 5.94 2.88 9.37; Si -3.67 -0.83 10.87; Mo -0.02 3.85 -10.85; Mo 7.29 2.44 -8.66; Mo 3.58 1.17 -10.95; Mo -2.70 3.79 -10.61; N -6.65 1.46 9.37; Si 3.14 2.99 10.88; Mo -3.69 -1.60 -11.04; Mo 4.64 -1.41 -10.80; Si -7.37 -0.16 9.28; N -4.33 2.49 10.76; Mo -4.41 1.22 -10.94; Mo 2.76 3.89 -10.94; Si -3.26 -3.85 10.89; N -6.63 -3.44 9.40; N -4.35 -2.45 10.99; N 4.91 2.93 10.78; N 0.28 0.19 12.23; Si -0.89 -1.13 12.15; N 0.22 -2.51 12.09; Si 1.95 -2.23 12.17; Mo -5.50 3.57 -10.67; Mo 6.24 1.10 -10.94; N -6.80 -0.97 10.69; Si -6.12 -2.57 10.85; Mo 5.48 3.85 -10.92; Si -0.44 -4.14 12.16; N 4.62 0.05 12.08; N -4.27 0.06 12.24; N -2.18 -3.85 12.28; Mo 7.33 -1.35 -10.92; Si -4.81 1.74 12.24; N 2.62 -3.95 12.40; Si 5.88 3.02 12.20; N -6.60 1.55 12.25; Si -7.32 -0.10 12.08; N -6.76 -3.26 12.29"}, "run_times": ["relaxations with the learned potential PET-MAD, which propose the guest's sites, 3 runs (128 to 202 atoms): 66 to 322 s each on 16 vCPUs (AMD EPYC, Intel Xeon).", "r²SCAN relaxation, 14 runs (128 to 202 atoms): 151 to 1,333 s each on 8 vCPUs (AMD EPYC, Intel Xeon).", "r²SCAN single point, with a search for lower electronic states, in the DFT code, 5 runs (128 to 202 atoms): 35 to 65 s each on one H200.", "PBEsol stresses of the perfect crystal, for its lattice, in the DFT code (1 atoms): 5 s on 16 vCPUs (AMD EPYC).", "PBEsol single point, with a search for lower electronic states, in the DFT code, 3 runs (128 to 202 atoms): 24 to 36 s each on one H200.", "PBEsol single point, with a search for lower electronic states, in the DFT code (128 atoms): 269 s on 16 vCPUs (AMD EPYC).", "RPBE stresses of the perfect crystal, for its lattice, in the DFT code (1 atoms): 4 s on 16 vCPUs (AMD EPYC).", "RPBE single point, with a search for lower electronic states, in the DFT code, 5 runs (128 to 202 atoms): 18 to 33 s each on one H200.", "RPBE single point, with a search for lower electronic states, in the DFT code (128 atoms): 164 s on 16 vCPUs (AMD EPYC).", "r²SCAN single point, with a search for lower electronic states, in the DFT code, 3 runs (202 to 203 atoms): 48 to 106 s each on one H100.", "r²SCAN single point, with a search for lower electronic states, in the DFT code, 8 runs (202 atoms): 728 to 1,517 s each on 16 vCPUs (AMD EPYC, Intel Xeon).", "PBEsol single point, with a search for lower electronic states, in the DFT code, 3 runs (202 to 203 atoms): 24 to 35 s each on one H100.", "r²SCAN relaxation, 6 runs (202 to 203 atoms): 14 to 23 s each on one H200.", "r²SCAN relaxation, 3 runs (202 to 203 atoms): 21 to 32 s each on one H100.", "RPBE single point, with a search for lower electronic states, in the DFT code (203 atoms): 38 s on one H100."]}